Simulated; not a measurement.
{"material": "amorphous Ta₀.₆Nb₀.₄O₁.₅₂N₀.₆₅ on GaN", "family": "amorphous insulators on GaN and silicon carbide", "design": {"channel": "GaN", "host": "Ta", "guest": "Nb", "share": 0.4, "nitrogen": 0.3}, "what": "one periodic stack of amorphous Ta₀.₆Nb₀.₄O₁.₅₂N₀.₆₅ and GaN(0001), with two interfaces", "formula": "Ga120Nb14Ta21H18N145O59", "method": "Quenched from the melt with the learned potential PET-MAD, and partly relaxed in r²SCAN with the channel's inner planes held. The barriers use this stack's line-up, HSE06 edges for the channel, and dielectric-dependent PBE0 edges for the vibrating glass. The channel is two mirrored halves, whose backs are capped with hydrogen and face each other across a gap.", "check_against_measurements": {"summary": "Barriers for holes were compared with 18 photoemission values from three groups, mostly of simple oxides on GaN. A change of insulator within one group's values was 0.63 eV off, against 1.03 eV for predicting no change, but among the metal oxides alone it was hardly better than predicting no change. Barriers for electrons failed the same check (1.6 eV off, no better than no change), and oxynitrides, the interface's own dipole and the other properties are unchecked.", "properties": {"barrier for holes": {"bar": "missed, with an error in a change of 0.63 eV, where 0.5 was allowed and predicting no change gives 1.03", "least_change_taken_as_resolved": "0.65 eV"}}, "failed": {"barrier for electrons": "an error in a change of 1.63 eV, against a bar of 0.50 and 1.60 for predicting no change"}}, "known_limit": "Against 12 measured cases on GaN and SiC, ten of this method's conduction edges were within about 0.8 eV, as often high as low. MgO's was about 3 eV too low, and that of an oxide of Al and Ti 1.5 eV too high. So a change in the barrier for electrons between insulators was no better than predicting none.", "caveats": ["By our own rule, a cell is partly crystallised if its cations' strongest Bragg peak is over half a perfect crystal's. Glassy ones have 0.15 to 0.4 of it, and some lie between.", "The hybrid's gaps of these glasses can miss those of real films by about 2 eV either way. Silica's is 9.9 eV against a measured 8.9 (Afanas'ev and Stesmans, 2000), and MgO's barriers on GaN are 2.3 eV for holes and 0.1 for electrons, against a measured 1.2 and 2.8 (Supardan and colleagues, 2019)."], "against_photoemission": "This very pair wasn't compared. In the check's Ta₂O₅ on GaN, the insulator's conduction edge over the channel's valence edge is 0.78 eV above one group's measured value, and the barrier for holes is 0.44 eV above one group's measured value. Nitrogen moves the valence edge, and this design may miss by another amount.", "quench_ps": 13.8, "partly_crystallised": false, "strongest_bragg_peak_of_the_cations": 0.224, "barriers_ev": {"electrons": 0.047, "holes": 0.299}, "r2scan_gap_at_one_k_point_ev": 1.858, "largest_force_left_ev_angstrom": 0.614, "structure_from_learned_potential": {"lattice_angstrom": [[9.567, 5.524, 0.0], [-9.567, 5.524, 0.0], [0.0, 0.0, 46.32]], "sites_fractional": [["Ga", 0.0009, 0.5017, 0.6042], ["Ga", 0.1705, 0.8356, 0.6037], ["Ga", 0.9994, 0.9993, 0.6068], ["Ga", 0.1665, 0.3291, 0.6059], ["Ga", 0.3351, 0.6668, 0.6058], ["Ga", 0.3329, 0.1659, 0.6055], ["Ga", 0.4987, 0.4974, 0.6061], ["Ga", 0.67, 0.8354, 0.6069], ["Ga", 0.5045, 0.0032, 0.6035], ["Ga", 0.6672, 0.3379, 0.6077], ["Ga", 0.8362, 0.667, 0.6083], ["Ga", 0.8353, 0.1698, 0.6027], ["N", 0.1695, 0.6674, 0.5915], ["N", 0.3369, 0.0024, 0.5908], ["N", 0.1656, 0.1625, 0.5913], ["N", 0.3328, 0.4996, 0.5928], ["N", 0.5033, 0.8332, 0.5919], ["N", 0.5002, 0.3325, 0.5917], ["N", 0.6684, 0.6665, 0.5941], ["N", 0.8348, 0.0004, 0.5913], ["N", 0.6684, 0.1727, 0.5919], ["N", 0.8326, 0.502, 0.5918], ["N", 0.9996, 0.8319, 0.5923], ["N", 0.0038, 0.3362, 0.5915], ["Ga", 0.1672, 0.6667, 0.5494], ["Ga", 0.3337, 0.001, 0.5491], ["Ga", 0.1663, 0.1656, 0.5497], ["Ga", 0.3332, 0.4997, 0.5501], ["Ga", 0.5008, 0.8329, 0.5497], ["Ga", 0.5003, 0.333, 0.55], ["Ga", 0.6674, 0.6666, 0.5507], ["Ga", 0.8338, 0.9993, 0.5496], ["Ga", 0.6667, 0.1684, 0.5495], ["Ga", 0.8325, 0.5004, 0.55], ["Ga", 0.9991, 0.8329, 0.5501], ["Ga", 0.0012, 0.3341, 0.5494], ["N", 0.0, 0.5, 0.5358], ["N", 0.1667, 0.8333, 0.5358], ["N", 0.0, 0.0, 0.5358], ["N", 0.1667, 0.3333, 0.5358], ["N", 0.3333, 0.6667, 0.5358], ["N", 0.3333, 0.1667, 0.5358], ["N", 0.5, 0.5, 0.5358], ["N", 0.6667, 0.8333, 0.5358], ["N", 0.5, 0.0, 0.5358], ["N", 0.6667, 0.3333, 0.5358], ["N", 0.8333, 0.6667, 0.5358], ["N", 0.8333, 0.1667, 0.5358], ["Ga", 0.0, 0.5, 0.4936], ["Ga", 0.1667, 0.8333, 0.4936], ["Ga", 0.0, 0.0, 0.4936], ["Ga", 0.1667, 0.3333, 0.4936], ["Ga", 0.3333, 0.6667, 0.4936], ["Ga", 0.3333, 0.1667, 0.4936], ["Ga", 0.5, 0.5, 0.4936], ["Ga", 0.6667, 0.8333, 0.4936], ["Ga", 0.5, 0.0, 0.4936], ["Ga", 0.6667, 0.3333, 0.4936], ["Ga", 0.8333, 0.6667, 0.4936], ["Ga", 0.8333, 0.1667, 0.4936], ["N", 0.1667, 0.6667, 0.4798], ["N", 0.3333, 1.0, 0.4798], ["N", 0.1667, 0.1667, 0.4798], ["N", 0.3333, 0.5, 0.4798], ["N", 0.5, 0.8333, 0.4798], ["N", 0.5, 0.3333, 0.4798], ["N", 0.6667, 0.6667, 0.4798], ["N", 0.8333, 1.0, 0.4798], ["N", 0.6667, 0.1667, 0.4798], ["N", 0.8333, 0.5, 0.4798], ["N", 0.0, 0.8333, 0.4798], ["N", 1.0, 0.3333, 0.4798], ["Ga", 0.1667, 0.6667, 0.4375], ["Ga", 0.3333, 1.0, 0.4375], ["Ga", 0.1667, 0.1667, 0.4375], ["Ga", 0.3333, 0.5, 0.4375], ["Ga", 0.5, 0.8333, 0.4375], ["Ga", 0.5, 0.3333, 0.4375], ["Ga", 0.6667, 0.6667, 0.4375], ["Ga", 0.8333, 1.0, 0.4375], ["Ga", 0.6667, 0.1667, 0.4375], ["Ga", 0.8333, 0.5, 0.4375], ["Ga", 0.0, 0.8333, 0.4375], ["Ga", 1.0, 0.3333, 0.4375], ["N", 0.0, 0.5, 0.4237], ["N", 0.1667, 0.8333, 0.4237], ["N", 0.0, 0.0, 0.4237], ["N", 0.1667, 0.3333, 0.4237], ["N", 0.3333, 0.6667, 0.4237], ["N", 0.3333, 0.1667, 0.4237], ["N", 0.5, 0.5, 0.4237], ["N", 0.6667, 0.8333, 0.4237], ["N", 0.5, 0.0, 0.4237], ["N", 0.6667, 0.3333, 0.4237], ["N", 0.8333, 0.6667, 0.4237], ["N", 0.8333, 0.1667, 0.4237], ["Ga", 0.0, 0.5, 0.3815], ["Ga", 0.1667, 0.8333, 0.3815], ["Ga", 0.0, 0.0, 0.3815], ["Ga", 0.1667, 0.3333, 0.3815], ["Ga", 0.3333, 0.6667, 0.3815], ["Ga", 0.3333, 0.1667, 0.3815], ["Ga", 0.5, 0.5, 0.3815], ["Ga", 0.6667, 0.8333, 0.3815], ["Ga", 0.5, 0.0, 0.3815], ["Ga", 0.6667, 0.3333, 0.3815], ["Ga", 0.8333, 0.6667, 0.3815], ["Ga", 0.8333, 0.1667, 0.3815], ["N", 0.1667, 0.6667, 0.3676], ["N", 0.3333, 1.0, 0.3676], ["N", 0.1667, 0.1667, 0.3676], ["N", 0.3333, 0.5, 0.3676], ["N", 0.5, 0.8333, 0.3676], ["N", 0.5, 0.3333, 0.3676], ["N", 0.6667, 0.6667, 0.3676], ["N", 0.8333, 1.0, 0.3676], ["N", 0.6667, 0.1667, 0.3676], ["N", 0.8333, 0.5, 0.3676], ["N", 0.0, 0.8333, 0.3676], ["N", 1.0, 0.3333, 0.3676], ["H", 0.3333, 1.0, 0.3456], ["H", 0.1667, 0.1667, 0.3456], ["H", 0.3333, 0.5, 0.3456], ["H", 0.5, 0.8333, 0.3456], ["H", 0.6667, 0.6667, 0.3456], ["H", 0.6667, 0.1667, 0.3456], ["H", 0.8333, 0.5, 0.3456], ["H", 0.0, 0.8333, 0.3456], ["H", 1.0, 0.3333, 0.3456], ["Ga", 0.0046, 0.5028, 0.9993], ["Ga", 0.1683, 0.8352, 0.0014], ["Ga", 0.9959, 0.9965, 0.9998], ["Ga", 0.1701, 0.3347, 0.9998], ["Ga", 0.3368, 0.6685, 0.9997], ["Ga", 0.3306, 0.1715, 0.9993], ["Ga", 0.5036, 0.5025, 0.0029], ["Ga", 0.6658, 0.8352, 0.0015], ["Ga", 0.5012, 0.0028, 0.9999], ["Ga", 0.6713, 0.3375, 0.9986], ["Ga", 0.8337, 0.6679, 0.0052], ["Ga", 0.833, 0.1672, 0.0011], ["N", 0.1695, 0.6679, 0.0141], ["N", 0.3345, 0.0063, 0.0134], ["N", 0.1608, 0.1646, 0.0138], ["N", 0.3343, 0.5008, 0.0144], ["N", 0.4992, 0.8353, 0.0148], ["N", 0.5025, 0.3339, 0.0134], ["N", 0.6675, 0.6708, 0.016], ["N", 0.8333, 0.0002, 0.0143], ["N", 0.6666, 0.17, 0.0138], ["N", 0.8373, 0.4993, 0.0149], ["N", 0.0035, 0.8364, 0.0149], ["N", 0.002, 0.3347, 0.0131], ["Ga", 0.167, 0.6664, 0.056], ["Ga", 0.3341, 0.0014, 0.0557], ["Ga", 0.1657, 0.1663, 0.0559], ["Ga", 0.333, 0.5003, 0.0563], ["Ga", 0.4995, 0.8335, 0.0563], ["Ga", 0.5007, 0.3328, 0.0558], ["Ga", 0.6664, 0.6676, 0.0573], ["Ga", 0.8336, 0.9999, 0.0562], ["Ga", 0.6663, 0.1672, 0.0558], ["Ga", 0.8339, 0.4984, 0.0565], ["Ga", 0.0015, 0.8349, 0.0567], ["Ga", 0.0005, 0.3338, 0.0556], ["N", 0.0, 0.5, 0.0699], ["N", 0.1667, 0.8333, 0.0699], ["N", 0.0, 0.0, 0.0699], ["N", 0.1667, 0.3333, 0.0699], ["N", 0.3333, 0.6667, 0.0699], ["N", 0.3333, 0.1667, 0.0699], ["N", 0.5, 0.5, 0.0699], ["N", 0.6667, 0.8333, 0.0699], ["N", 0.5, 0.0, 0.0699], ["N", 0.6667, 0.3333, 0.0699], ["N", 0.8333, 0.6667, 0.0699], ["N", 0.8333, 0.1667, 0.0699], ["Ga", 0.0, 0.5, 0.1121], ["Ga", 0.1667, 0.8333, 0.1121], ["Ga", 0.0, 0.0, 0.1121], ["Ga", 0.1667, 0.3333, 0.1121], ["Ga", 0.3333, 0.6667, 0.1121], ["Ga", 0.3333, 0.1667, 0.1121], ["Ga", 0.5, 0.5, 0.1121], ["Ga", 0.6667, 0.8333, 0.1121], ["Ga", 0.5, 0.0, 0.1121], ["Ga", 0.6667, 0.3333, 0.1121], ["Ga", 0.8333, 0.6667, 0.1121], ["Ga", 0.8333, 0.1667, 0.1121], ["N", 0.1667, 0.6667, 0.126], ["N", 0.3333, 1.0, 0.126], ["N", 0.1667, 0.1667, 0.126], ["N", 0.3333, 0.5, 0.126], ["N", 0.5, 0.8333, 0.126], ["N", 0.5, 0.3333, 0.126], ["N", 0.6667, 0.6667, 0.126], ["N", 0.8333, 1.0, 0.126], ["N", 0.6667, 0.1667, 0.126], ["N", 0.8333, 0.5, 0.126], ["N", 0.0, 0.8333, 0.126], ["N", 1.0, 0.3333, 0.126], ["Ga", 0.1667, 0.6667, 0.1682], ["Ga", 0.3333, 1.0, 0.1682], ["Ga", 0.1667, 0.1667, 0.1682], ["Ga", 0.3333, 0.5, 0.1682], ["Ga", 0.5, 0.8333, 0.1682], ["Ga", 0.5, 0.3333, 0.1682], ["Ga", 0.6667, 0.6667, 0.1682], ["Ga", 0.8333, 1.0, 0.1682], ["Ga", 0.6667, 0.1667, 0.1682], ["Ga", 0.8333, 0.5, 0.1682], ["Ga", 0.0, 0.8333, 0.1682], ["Ga", 1.0, 0.3333, 0.1682], ["N", 0.0, 0.5, 0.182], ["N", 0.1667, 0.8333, 0.182], ["N", 0.0, 0.0, 0.182], ["N", 0.1667, 0.3333, 0.182], ["N", 0.3333, 0.6667, 0.182], ["N", 0.3333, 0.1667, 0.182], ["N", 0.5, 0.5, 0.182], ["N", 0.6667, 0.8333, 0.182], ["N", 0.5, 0.0, 0.182], ["N", 0.6667, 0.3333, 0.182], ["N", 0.8333, 0.6667, 0.182], ["N", 0.8333, 0.1667, 0.182], ["Ga", 0.0, 0.5, 0.2243], ["Ga", 0.1667, 0.8333, 0.2243], ["Ga", 0.0, 0.0, 0.2243], ["Ga", 0.1667, 0.3333, 0.2243], ["Ga", 0.3333, 0.6667, 0.2243], ["Ga", 0.3333, 0.1667, 0.2243], ["Ga", 0.5, 0.5, 0.2243], ["Ga", 0.6667, 0.8333, 0.2243], ["Ga", 0.5, 0.0, 0.2243], ["Ga", 0.6667, 0.3333, 0.2243], ["Ga", 0.8333, 0.6667, 0.2243], ["Ga", 0.8333, 0.1667, 0.2243], ["N", 0.1667, 0.6667, 0.2381], ["N", 0.3333, 1.0, 0.2381], ["N", 0.1667, 0.1667, 0.2381], ["N", 0.3333, 0.5, 0.2381], ["N", 0.5, 0.8333, 0.2381], ["N", 0.5, 0.3333, 0.2381], ["N", 0.6667, 0.6667, 0.2381], ["N", 0.8333, 1.0, 0.2381], ["N", 0.6667, 0.1667, 0.2381], ["N", 0.8333, 0.5, 0.2381], ["N", 0.0, 0.8333, 0.2381], ["N", 1.0, 0.3333, 0.2381], ["H", 0.3333, 1.0, 0.2601], ["H", 0.1667, 0.1667, 0.2601], ["H", 0.3333, 0.5, 0.2601], ["H", 0.5, 0.8333, 0.2601], ["H", 0.6667, 0.6667, 0.2601], ["H", 0.6667, 0.1667, 0.2601], ["H", 0.8333, 0.5, 0.2601], ["H", 0.0, 0.8333, 0.2601], ["H", 1.0, 0.3333, 0.2601], ["N", 0.6713, 0.3696, 0.649], ["Ta", 0.9958, 0.6285, 0.7324], ["N", 0.1367, 0.0745, 0.9132], ["O", 0.629, 0.6666, 0.9041], ["O", 0.032, 0.6003, 0.807], ["O", 0.2244, 0.7082, 0.8519], ["O", 0.6103, 0.0591, 0.7973], ["O", 0.4626, 0.1937, 0.8004], ["N", 0.1937, 0.8567, 0.645], ["O", 0.9622, 0.9573, 0.9601], ["O", 0.8679, 0.6754, 0.65], ["N", 0.3979, 0.3807, 0.8203], ["N", 0.071, 0.151, 0.8092], ["Nb", 0.1631, 0.503, 0.9337], ["O", 0.2222, 0.6629, 0.9095], ["Ta", 0.1072, 0.3045, 0.87], ["O", 0.4795, 0.4653, 0.6453], ["O", 0.052, 0.7043, 0.694], ["Ta", 0.2997, 0.9155, 0.7731], ["O", 0.4521, 0.0413, 0.7509], ["N", 0.7962, 0.9675, 0.9114], ["Ta", 0.868, 0.5509, 0.9424], ["O", 0.4965, 0.9454, 0.8533], ["O", 0.1236, 0.9828, 0.6945], ["Ta", 0.3498, 0.8482, 0.6624], ["Ta", 0.267, 0.1972, 0.7981], ["Ta", 0.042, 0.8444, 0.6667], ["O", 0.875, 0.6106, 0.7651], ["O", 0.334, 0.1725, 0.6457], ["N", 0.7372, 0.9411, 0.8363], ["O", 0.3547, 0.8392, 0.8019], ["Nb", 0.5168, 0.6642, 0.939], ["Nb", 0.9846, 0.9778, 0.8379], ["O", 0.829, 0.1612, 0.6426], ["Nb", 0.6565, 0.2362, 0.7788], ["O", 0.1541, 0.2854, 0.644], ["O", 0.6835, 0.0241, 0.6953], ["Ta", 0.7377, 0.7883, 0.7833], ["O", 0.6424, 0.8284, 0.9614], ["Nb", 0.8405, 0.4813, 0.668], ["N", 0.7, 0.3695, 0.9578], ["Ta", 0.56, 0.8995, 0.8179], ["O", 0.3094, 0.2683, 0.6935], ["Nb", 0.9491, 0.927, 0.9209], ["O", 0.9041, 0.8269, 0.8078], ["O", 0.4905, 0.5358, 0.7518], ["O", 0.3035, 0.2128, 0.9623], ["Ta", 0.2599, 0.2778, 0.9283], ["N", 0.6592, 0.1516, 0.9109], ["Ta", 0.1528, 0.5515, 0.8257], ["N", 0.0844, 0.3392, 0.9088], ["Ta", 0.7784, 0.6198, 0.8808], ["O", 0.3409, 0.6922, 0.646], ["O", 0.8166, 0.9862, 0.7745], ["Ta", 0.6494, 0.5253, 0.7357], ["O", 0.1648, 0.7751, 0.7507], ["O", 0.6968, 0.8605, 0.6467], ["O", 0.8279, 0.6587, 0.9662], ["O", 0.5041, 0.7118, 0.8624], ["Nb", 0.4715, 0.3298, 0.6695], ["O", 0.187, 0.8345, 0.9616], ["O", 0.9191, 0.7299, 0.9158], ["O", 0.7421, 0.7319, 0.7459], ["Ta", 0.1388, 0.1584, 0.6724], ["Nb", 0.7026, 0.8616, 0.8743], ["N", 0.2541, 0.5267, 0.7953], ["Nb", 0.3623, 0.8184, 0.8788], ["O", 0.8131, 0.5511, 0.7114], ["O", 0.2048, 0.0036, 0.7859], ["N", 0.8559, 0.8299, 0.871], ["N", 0.3409, 0.6695, 0.958], ["O", 0.8667, 0.3518, 0.6915], ["Ta", 0.5639, 0.079, 0.7137], ["N", 0.7218, 0.3872, 0.8124], ["O", 0.9807, 0.5032, 0.6435], ["Ta", 0.8481, 0.5833, 0.8069], ["O", 0.5227, 0.5402, 0.9638], ["Ta", 0.6199, 0.2925, 0.9206], ["O", 0.8504, 0.2694, 0.79], ["N", 0.4939, 0.9829, 0.9592], ["N", 0.364, 0.494, 0.9164], ["O", 0.8073, 0.139, 0.9621], ["O", 0.4976, 0.991, 0.6438], ["Nb", 0.4188, 0.5244, 0.7888], ["O", 0.4004, 0.8977, 0.7015], ["O", 0.4975, 0.8334, 0.9121], ["N", 0.9793, 0.1468, 0.6927], ["Nb", 0.0111, 0.3294, 0.7098], ["O", 0.2674, 0.4947, 0.857], ["Nb", 0.8114, 0.027, 0.6668], ["O", 0.2925, 0.3053, 0.7683], ["O", 0.8785, 0.6194, 0.8488], ["O", 0.7073, 0.1897, 0.7425], ["N", 0.1578, 0.0063, 0.8501], ["O", 0.0217, 0.3805, 0.8428], ["Ta", 0.3327, 0.8434, 0.9401], ["O", 0.5627, 0.4709, 0.7009], ["O", 0.1836, 0.3585, 0.9597], ["N", 0.7731, 0.4662, 0.9051], ["Ta", 0.9452, 0.1749, 0.7817], ["O", 0.0131, 0.4792, 0.7386], ["N", 0.9911, 0.9827, 0.6484], ["Ta", 0.5422, 0.3392, 0.8327], ["O", 0.0337, 0.2518, 0.7483], ["O", 0.4306, 0.2519, 0.9159], ["Nb", 0.6785, 0.0272, 0.9347], ["O", 0.619, 0.3656, 0.7562], ["O", 0.1707, 0.4482, 0.6963], ["Nb", 0.4316, 0.5097, 0.8764], ["O", 0.981, 0.1135, 0.8649], ["N", 0.2797, 0.2886, 0.8799], ["O", 0.6759, 0.5989, 0.8007], ["N", 0.0151, 0.5148, 0.9567], ["O", 0.5329, 0.2009, 0.6945], ["N", 0.5471, 0.7415, 0.7946], ["Ta", 0.2835, 0.095, 0.8816], ["N", 0.3164, 0.9387, 0.9001], ["O", 0.4615, 0.1928, 0.8599], ["N", 0.5943, 0.4857, 0.8644]]}, "structure_after_r2scan": {"lattice_angstrom": [[9.567, 5.524, 0.0], [-9.567, 5.524, 0.0], [0.0, 0.0, 46.32]], "sites_fractional": [["Ga", 0.9997, 0.5013, 0.605], ["Ga", 0.1666, 0.8368, 0.6031], ["Ga", 0.9982, 0.0025, 0.6078], ["Ga", 0.1646, 0.3276, 0.6069], ["Ga", 0.3309, 0.6657, 0.6062], ["Ga", 0.3351, 0.1661, 0.6044], ["Ga", 0.498, 0.497, 0.6063], ["Ga", 0.6679, 0.8336, 0.6062], ["Ga", 0.4987, 0.9992, 0.6045], ["Ga", 0.6663, 0.3378, 0.6074], ["Ga", 0.8357, 0.6674, 0.6085], ["Ga", 0.8322, 0.168, 0.6032], ["N", 0.1664, 0.6676, 0.5914], ["N", 0.3352, 0.0008, 0.5903], ["N", 0.1659, 0.1633, 0.5917], ["N", 0.3305, 0.4986, 0.5932], ["N", 0.5001, 0.831, 0.5921], ["N", 0.5013, 0.3345, 0.5911], ["N", 0.6678, 0.6655, 0.5938], ["N", 0.833, 0.0004, 0.5914], ["N", 0.6641, 0.1692, 0.5923], ["N", 0.8332, 0.5027, 0.5919], ["N", 0.9966, 0.8343, 0.5923], ["N", 0.0016, 0.335, 0.592], ["Ga", 0.1668, 0.6665, 0.5495], ["Ga", 0.3339, 0.0007, 0.5489], ["Ga", 0.1661, 0.1656, 0.55], ["Ga", 0.3328, 0.4995, 0.5504], ["Ga", 0.5002, 0.8328, 0.55], ["Ga", 0.5007, 0.3336, 0.5497], ["Ga", 0.6674, 0.6663, 0.5507], ["Ga", 0.8338, 0.9995, 0.5497], ["Ga", 0.6659, 0.1678, 0.5498], ["Ga", 0.8328, 0.5007, 0.5501], ["Ga", 0.9985, 0.8334, 0.5502], ["Ga", 0.0011, 0.3341, 0.5498], ["N", 0.0, 0.5, 0.5358], ["N", 0.1667, 0.8333, 0.5358], ["N", 0.0, 0.0, 0.5358], ["N", 0.1667, 0.3333, 0.5358], ["N", 0.3333, 0.6667, 0.5358], ["N", 0.3333, 0.1667, 0.5358], ["N", 0.5, 0.5, 0.5358], ["N", 0.6667, 0.8333, 0.5358], ["N", 0.5, 0.0, 0.5358], ["N", 0.6667, 0.3333, 0.5358], ["N", 0.8333, 0.6667, 0.5358], ["N", 0.8333, 0.1667, 0.5358], ["Ga", 0.0, 0.5, 0.4936], ["Ga", 0.1667, 0.8333, 0.4936], ["Ga", 0.0, 0.0, 0.4936], ["Ga", 0.1667, 0.3333, 0.4936], ["Ga", 0.3333, 0.6667, 0.4936], ["Ga", 0.3333, 0.1667, 0.4936], ["Ga", 0.5, 0.5, 0.4936], ["Ga", 0.6667, 0.8333, 0.4936], ["Ga", 0.5, 0.0, 0.4936], ["Ga", 0.6667, 0.3333, 0.4936], ["Ga", 0.8333, 0.6667, 0.4936], ["Ga", 0.8333, 0.1667, 0.4936], ["N", 0.1667, 0.6667, 0.4798], ["N", 0.3333, 1.0, 0.4798], ["N", 0.1667, 0.1667, 0.4798], ["N", 0.3333, 0.5, 0.4798], ["N", 0.5, 0.8333, 0.4798], ["N", 0.5, 0.3333, 0.4798], ["N", 0.6667, 0.6667, 0.4798], ["N", 0.8333, 1.0, 0.4798], ["N", 0.6667, 0.1667, 0.4798], ["N", 0.8333, 0.5, 0.4798], ["N", 0.0, 0.8333, 0.4798], ["N", 1.0, 0.3333, 0.4798], ["Ga", 0.1667, 0.6667, 0.4375], ["Ga", 0.3333, 1.0, 0.4375], ["Ga", 0.1667, 0.1667, 0.4375], ["Ga", 0.3333, 0.5, 0.4375], ["Ga", 0.5, 0.8333, 0.4375], ["Ga", 0.5, 0.3333, 0.4375], ["Ga", 0.6667, 0.6667, 0.4375], ["Ga", 0.8333, 1.0, 0.4375], ["Ga", 0.6667, 0.1667, 0.4375], ["Ga", 0.8333, 0.5, 0.4375], ["Ga", 0.0, 0.8333, 0.4375], ["Ga", 1.0, 0.3333, 0.4375], ["N", 0.0, 0.5, 0.4237], ["N", 0.1667, 0.8333, 0.4237], ["N", 0.0, 0.0, 0.4237], ["N", 0.1667, 0.3333, 0.4237], ["N", 0.3333, 0.6667, 0.4237], ["N", 0.3333, 0.1667, 0.4237], ["N", 0.5, 0.5, 0.4237], ["N", 0.6667, 0.8333, 0.4237], ["N", 0.5, 0.0, 0.4237], ["N", 0.6667, 0.3333, 0.4237], ["N", 0.8333, 0.6667, 0.4237], ["N", 0.8333, 0.1667, 0.4237], ["Ga", 0.0, 0.5, 0.3815], ["Ga", 0.1667, 0.8333, 0.3815], ["Ga", 0.0, 0.0, 0.3815], ["Ga", 0.1667, 0.3333, 0.3815], ["Ga", 0.3333, 0.6667, 0.3815], ["Ga", 0.3333, 0.1667, 0.3815], ["Ga", 0.5, 0.5, 0.3815], ["Ga", 0.6667, 0.8333, 0.3815], ["Ga", 0.5, 0.0, 0.3815], ["Ga", 0.6667, 0.3333, 0.3815], ["Ga", 0.8333, 0.6667, 0.3815], ["Ga", 0.8333, 0.1667, 0.3815], ["N", 0.1667, 0.6667, 0.3676], ["N", 0.3333, 1.0, 0.3676], ["N", 0.1667, 0.1667, 0.3676], ["N", 0.3333, 0.5, 0.3676], ["N", 0.5, 0.8333, 0.3676], ["N", 0.5, 0.3333, 0.3676], ["N", 0.6667, 0.6667, 0.3676], ["N", 0.8333, 1.0, 0.3676], ["N", 0.6667, 0.1667, 0.3676], ["N", 0.8333, 0.5, 0.3676], ["N", 0.0, 0.8333, 0.3676], ["N", 1.0, 0.3333, 0.3676], ["H", 0.3333, 1.0, 0.3456], ["H", 0.1667, 0.1667, 0.3456], ["H", 0.3333, 0.5, 0.3456], ["H", 0.5, 0.8333, 0.3456], ["H", 0.6667, 0.6667, 0.3456], ["H", 0.6667, 0.1667, 0.3456], ["H", 0.8333, 0.5, 0.3456], ["H", 0.0, 0.8333, 0.3456], ["H", 1.0, 0.3333, 0.3456], ["Ga", 0.0035, 0.5038, 0.9976], ["Ga", 0.1682, 0.8359, 0.0012], ["Ga", 0.9956, 0.9968, 0.0004], ["Ga", 0.1663, 0.3335, 0.998], ["Ga", 0.3355, 0.6688, 0.9991], ["Ga", 0.332, 0.1727, 0.0001], ["Ga", 0.5026, 0.5028, 0.0016], ["Ga", 0.665, 0.8346, 0.0005], ["Ga", 0.5005, 0.0024, 0.9993], ["Ga", 0.6714, 0.3381, 0.998], ["Ga", 0.8336, 0.6683, 0.0045], ["Ga", 0.8321, 0.1672, 0.0009], ["N", 0.1682, 0.6677, 0.0135], ["N", 0.3346, 0.0065, 0.0133], ["N", 0.1611, 0.1664, 0.0134], ["N", 0.3316, 0.4989, 0.0132], ["N", 0.4992, 0.8353, 0.0144], ["N", 0.5038, 0.3361, 0.0133], ["N", 0.6669, 0.6704, 0.0153], ["N", 0.832, 1.0, 0.0142], ["N", 0.666, 0.1702, 0.0135], ["N", 0.8371, 0.4998, 0.0143], ["N", 0.0033, 0.8363, 0.0149], ["N", 0.0015, 0.336, 0.0123], ["Ga", 0.1666, 0.6661, 0.0557], ["Ga", 0.3342, 0.0013, 0.0557], ["Ga", 0.1657, 0.167, 0.0557], ["Ga", 0.3324, 0.4998, 0.0556], ["Ga", 0.4996, 0.8335, 0.056], ["Ga", 0.5013, 0.3336, 0.0557], ["Ga", 0.6662, 0.6676, 0.0569], ["Ga", 0.8329, 0.9997, 0.0562], ["Ga", 0.666, 0.1672, 0.0556], ["Ga", 0.834, 0.4985, 0.0561], ["Ga", 0.0013, 0.8345, 0.0567], ["Ga", 0.0007, 0.3343, 0.0552], ["N", 0.0, 0.5, 0.0699], ["N", 0.1667, 0.8333, 0.0699], ["N", 0.0, 0.0, 0.0699], ["N", 0.1667, 0.3333, 0.0699], ["N", 0.3333, 0.6667, 0.0699], ["N", 0.3333, 0.1667, 0.0699], ["N", 0.5, 0.5, 0.0699], ["N", 0.6667, 0.8333, 0.0699], ["N", 0.5, 0.0, 0.0699], ["N", 0.6667, 0.3333, 0.0699], ["N", 0.8333, 0.6667, 0.0699], ["N", 0.8333, 0.1667, 0.0699], ["Ga", 0.0, 0.5, 0.1121], ["Ga", 0.1667, 0.8333, 0.1121], ["Ga", 0.0, 0.0, 0.1121], ["Ga", 0.1667, 0.3333, 0.1121], ["Ga", 0.3333, 0.6667, 0.1121], ["Ga", 0.3333, 0.1667, 0.1121], ["Ga", 0.5, 0.5, 0.1121], ["Ga", 0.6667, 0.8333, 0.1121], ["Ga", 0.5, 0.0, 0.1121], ["Ga", 0.6667, 0.3333, 0.1121], ["Ga", 0.8333, 0.6667, 0.1121], ["Ga", 0.8333, 0.1667, 0.1121], ["N", 0.1667, 0.6667, 0.126], ["N", 0.3333, 1.0, 0.126], ["N", 0.1667, 0.1667, 0.126], ["N", 0.3333, 0.5, 0.126], ["N", 0.5, 0.8333, 0.126], ["N", 0.5, 0.3333, 0.126], ["N", 0.6667, 0.6667, 0.126], ["N", 0.8333, 1.0, 0.126], ["N", 0.6667, 0.1667, 0.126], ["N", 0.8333, 0.5, 0.126], ["N", 0.0, 0.8333, 0.126], ["N", 1.0, 0.3333, 0.126], ["Ga", 0.1667, 0.6667, 0.1682], ["Ga", 0.3333, 1.0, 0.1682], ["Ga", 0.1667, 0.1667, 0.1682], ["Ga", 0.3333, 0.5, 0.1682], ["Ga", 0.5, 0.8333, 0.1682], ["Ga", 0.5, 0.3333, 0.1682], ["Ga", 0.6667, 0.6667, 0.1682], ["Ga", 0.8333, 1.0, 0.1682], ["Ga", 0.6667, 0.1667, 0.1682], ["Ga", 0.8333, 0.5, 0.1682], ["Ga", 0.0, 0.8333, 0.1682], ["Ga", 1.0, 0.3333, 0.1682], ["N", 0.0, 0.5, 0.182], ["N", 0.1667, 0.8333, 0.182], ["N", 0.0, 0.0, 0.182], ["N", 0.1667, 0.3333, 0.182], ["N", 0.3333, 0.6667, 0.182], ["N", 0.3333, 0.1667, 0.182], ["N", 0.5, 0.5, 0.182], ["N", 0.6667, 0.8333, 0.182], ["N", 0.5, 0.0, 0.182], ["N", 0.6667, 0.3333, 0.182], ["N", 0.8333, 0.6667, 0.182], ["N", 0.8333, 0.1667, 0.182], ["Ga", 0.0, 0.5, 0.2243], ["Ga", 0.1667, 0.8333, 0.2243], ["Ga", 0.0, 0.0, 0.2243], ["Ga", 0.1667, 0.3333, 0.2243], ["Ga", 0.3333, 0.6667, 0.2243], ["Ga", 0.3333, 0.1667, 0.2243], ["Ga", 0.5, 0.5, 0.2243], ["Ga", 0.6667, 0.8333, 0.2243], ["Ga", 0.5, 0.0, 0.2243], ["Ga", 0.6667, 0.3333, 0.2243], ["Ga", 0.8333, 0.6667, 0.2243], ["Ga", 0.8333, 0.1667, 0.2243], ["N", 0.1667, 0.6667, 0.2381], ["N", 0.3333, 1.0, 0.2381], ["N", 0.1667, 0.1667, 0.2381], ["N", 0.3333, 0.5, 0.2381], ["N", 0.5, 0.8333, 0.2381], ["N", 0.5, 0.3333, 0.2381], ["N", 0.6667, 0.6667, 0.2381], ["N", 0.8333, 1.0, 0.2381], ["N", 0.6667, 0.1667, 0.2381], ["N", 0.8333, 0.5, 0.2381], ["N", 0.0, 0.8333, 0.2381], ["N", 1.0, 0.3333, 0.2381], ["H", 0.3333, 1.0, 0.2601], ["H", 0.1667, 0.1667, 0.2601], ["H", 0.3333, 0.5, 0.2601], ["H", 0.5, 0.8333, 0.2601], ["H", 0.6667, 0.6667, 0.2601], ["H", 0.6667, 0.1667, 0.2601], ["H", 0.8333, 0.5, 0.2601], ["H", 0.0, 0.8333, 0.2601], ["H", 1.0, 0.3333, 0.2601], ["N", 0.68, 0.3755, 0.6481], ["Ta", 0.0192, 0.6493, 0.7326], ["N", 0.1371, 0.0822, 0.9136], ["O", 0.6058, 0.6604, 0.9005], ["O", 0.0125, 0.5624, 0.804], ["O", 0.195, 0.6731, 0.8537], ["O", 0.5327, 0.9909, 0.7913], ["O", 0.4548, 0.1723, 0.7997], ["N", 0.1814, 0.8672, 0.6439], ["O", 0.9628, 0.959, 0.9609], ["O", 0.8721, 0.6824, 0.65], ["N", 0.3928, 0.3612, 0.8112], ["N", 0.0742, 0.1268, 0.81], ["Nb", 0.15, 0.4915, 0.9296], ["O", 0.221, 0.6702, 0.9103], ["Ta", 0.0994, 0.2993, 0.8639], ["O", 0.483, 0.4682, 0.6454], ["O", 0.0785, 0.7341, 0.6946], ["Ta", 0.3199, 0.9079, 0.7782], ["O", 0.4379, 0.0508, 0.7497], ["N", 0.799, 0.968, 0.9126], ["Ta", 0.862, 0.5505, 0.9409], ["O", 0.4304, 0.9334, 0.8479], ["O", 0.1215, 0.0019, 0.6945], ["Ta", 0.319, 0.8333, 0.6636], ["Ta", 0.2578, 0.17, 0.7928], ["Ta", 0.0374, 0.857, 0.6673], ["O", 0.8838, 0.6173, 0.7634], ["O", 0.3636, 0.1798, 0.6434], ["N", 0.7018, 0.9645, 0.8426], ["O", 0.3085, 0.7636, 0.804], ["Nb", 0.5012, 0.6638, 0.9389], ["Nb", 0.991, 0.9653, 0.8383], ["O", 0.8175, 0.153, 0.6429], ["Nb", 0.6283, 0.2084, 0.7766], ["O", 0.1436, 0.2804, 0.645], ["O", 0.66, 0.0097, 0.6938], ["Ta", 0.7456, 0.7921, 0.7819], ["O", 0.6416, 0.8259, 0.9605], ["Nb", 0.8407, 0.482, 0.6688], ["N", 0.6974, 0.37, 0.9566], ["Ta", 0.5337, 0.8724, 0.821], ["O", 0.3113, 0.2751, 0.692], ["Nb", 0.9475, 0.9282, 0.9223], ["O", 0.8991, 0.8163, 0.8078], ["O", 0.4871, 0.512, 0.7498], ["O", 0.3147, 0.2197, 0.9627], ["Ta", 0.2665, 0.2762, 0.9289], ["N", 0.6653, 0.1555, 0.9093], ["Ta", 0.1698, 0.5581, 0.8177], ["N", 0.0616, 0.3701, 0.8986], ["Ta", 0.7578, 0.6186, 0.8784], ["O", 0.3117, 0.6803, 0.6462], ["O", 0.8219, 0.9914, 0.7822], ["Ta", 0.6675, 0.5286, 0.7356], ["O", 0.1926, 0.7841, 0.7515], ["O", 0.6866, 0.8506, 0.6459], ["O", 0.8336, 0.6631, 0.9654], ["O", 0.4771, 0.7282, 0.8602], ["Nb", 0.4695, 0.3272, 0.6692], ["O", 0.1881, 0.8388, 0.9613], ["O", 0.9042, 0.7321, 0.9134], ["O", 0.7413, 0.7376, 0.7438], ["Ta", 0.1207, 0.1727, 0.678], ["Nb", 0.6872, 0.8654, 0.8771], ["N", 0.26, 0.5145, 0.7879], ["Nb", 0.3424, 0.7998, 0.8757], ["O", 0.8355, 0.5681, 0.7106], ["O", 0.2054, 0.9679, 0.793], ["N", 0.8256, 0.8196, 0.8666], ["N", 0.3406, 0.6725, 0.9575], ["O", 0.8583, 0.3444, 0.6926], ["Ta", 0.5446, 0.068, 0.7131], ["N", 0.7046, 0.3795, 0.8111], ["O", 0.9828, 0.5067, 0.6445], ["Ta", 0.8397, 0.57, 0.8057], ["O", 0.5161, 0.5387, 0.9624], ["Ta", 0.6183, 0.2913, 0.9195], ["O", 0.7816, 0.2094, 0.796], ["N", 0.4953, 0.9867, 0.9584], ["N", 0.3466, 0.4893, 0.9161], ["O", 0.8072, 0.1428, 0.9618], ["O", 0.4701, 0.9681, 0.6442], ["Nb", 0.4338, 0.528, 0.7863], ["O", 0.385, 0.8883, 0.702], ["O", 0.504, 0.839, 0.9109], ["N", 0.9421, 0.1217, 0.6975], ["Nb", 0.9783, 0.3038, 0.7148], ["O", 0.2654, 0.4871, 0.8488], ["Nb", 0.7931, 0.0154, 0.667], ["O", 0.2513, 0.2163, 0.7578], ["O", 0.8598, 0.6101, 0.8471], ["O", 0.6958, 0.1667, 0.7419], ["N", 0.1447, 0.9719, 0.8549], ["O", 0.0286, 0.3437, 0.8271], ["Ta", 0.3298, 0.8455, 0.9392], ["O", 0.5847, 0.4703, 0.7008], ["O", 0.1634, 0.3419, 0.9563], ["N", 0.7587, 0.4672, 0.9035], ["Ta", 0.9394, 0.1856, 0.7922], ["O", 0.0343, 0.4976, 0.7349], ["N", 0.9852, 0.9936, 0.6496], ["Ta", 0.5279, 0.3278, 0.8308], ["O", 0.9999, 0.2577, 0.7571], ["O", 0.4277, 0.2519, 0.9142], ["Nb", 0.6762, 0.0314, 0.935], ["O", 0.6343, 0.3614, 0.7542], ["O", 0.1426, 0.3795, 0.6982], ["Nb", 0.4103, 0.4984, 0.8749], ["O", 0.9789, 0.1064, 0.8635], ["N", 0.271, 0.2941, 0.878], ["O", 0.6768, 0.5928, 0.7941], ["N", 0.0081, 0.5124, 0.9548], ["O", 0.5272, 0.1955, 0.6928], ["N", 0.5563, 0.7382, 0.796], ["Ta", 0.2804, 0.0786, 0.8837], ["N", 0.3148, 0.9377, 0.9015], ["O", 0.4454, 0.186, 0.8596], ["N", 0.5733, 0.4857, 0.86]]}, "definitions": "The barrier for holes is the channel's valence edge less the insulator's, and that for electrons is the insulator's conduction edge less the channel's. By our own rule, the glass's valence edge passes over one filled level for every 20 anions, which in oxides usually puts it 0.2 to 0.7 eV under the highest, and with nitrogen can put it further. Its conduction edge passes over up to as many empty levels that are spread over fewer than ten atoms.", "run_times": ["r²SCAN and HSE06 on the channel's crystal (4 atoms): 11 s on 16 vCPUs (Intel Xeon).", "melt, quench and vibrations of the glass with PET-MAD, 6 runs (95 atoms): 1,783 to 2,959 s each on 4 vCPUs (AMD EPYC).", "r²SCAN relaxation of the glass in the DFT code, 6 runs (95 atoms): 259 to 1,347 s each on 16 vCPUs (Intel Xeon).", "levels of the glass in the DFT code, once with HSE06 and twice with dielectric-dependent PBE0, 6 runs (95 atoms): 275 to 413 s each on 16 vCPUs (Intel Xeon).", "melt and quench of the insulator on the channel with PET-MAD, 10 runs (287 atoms): 957 to 2,280 s each on 16 vCPUs (AMD EPYC, Intel Xeon).", "r²SCAN relaxation of the stack in the DFT code, 10 runs (377 atoms): 342 to 1,362 s each on 16 vCPUs (Intel Xeon)."]}